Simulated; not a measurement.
{"formula": "Ba2Ga3Al4Ge", "space_group": "P-4m2", "property": "relaxed structure and formation energy", "method": {"name": "r²SCAN", "program": "dft", "known_error": "On alloys and other crystals with few anions or none in our tests, it missed measured formation enthalpies by 0.05 eV per atom and volumes by 1.5% on average. Its competing phases and elements may have used any of our builds. Put on one zero, their energies agreed within 0.13 meV per atom in nine of ten, but about one magnetic run in fifty ended in another state."}, "notes": ["A learned potential took the relaxation's first steps, and DFT finished it. No distortion of lower symmetry was looked for, except any that an order of spins or orbitals brings, so the crystal may be unstable against one.", "The hull is built from a list of measured and predicted phases of these elements, in the same method. Most of those were relaxed by a learned potential and then loosely by DFT, which in a few left the potential's cell as it was.", "The states at the Fermi level are averaged over about 0.1 eV.", "A label such as Ga1 counts that element's sites, in the structure's order.", "Our list of phases has no other structure of this formula, so none was compared."], "values": {"formation_energy_eV_per_atom": -0.414, "energy_above_hull_meV_per_atom": 38, "cohesive_energy_eV_per_atom": 3.5, "band_gap_eV": 0.0, "states_at_fermi_level_per_eV_per_atom": 0.22, "unenhanced_sommerfeld_coefficient_mJ_per_K2_per_mol_of_atoms": 0.52, "density_g_per_cm3": 4.85, "volume_Å3_per_atom": 22.76, "magnetic_order": "none", "dimensions_of_bonding": 3, "is_polar": false, "nearest_neighbours_Å": {"Ga–Al": 2.64, "Al–Ge": 2.66, "Ba–Ga": 3.51}, "neighbours": {"Ba": "6 Ga at 3.51 Å, 8 Al (4 at 3.51 and 4 at 3.57 Å) and 2 Ge at 3.51 Å", "Ga1": "4 Al at 2.66 Å, 4 Ge at 3.25 Å and 4 Ba at 3.51 Å", "Ga2": "5 Al (1 at 2.64 and 4 at 2.70 Å) and 4 Ba at 3.51 Å", "Al1 and Al2": "4 Ga at 2.70 Å, 4 Al at 3.25 Å and 4 Ba at 3.57 Å", "Al3": "3 Ga (1 at 2.64 and 2 at 2.66 Å), 2 Ge at 2.66 Å and 4 Ba at 3.51 Å", "Ge": "4 Al at 2.66 Å, 4 Ga at 3.25 Å and 4 Ba at 3.51 Å"}, "lowest_mixture_of_other_formulas": [{"formula": "BaGa2Al2", "space_group": "I4/mmm", "share_of_atoms": 0.75, "formation_energy_eV_per_atom": -0.438, "structure_is_from": "the Materials Project"}, {"formula": "BaAl2Ge2", "space_group": "Pnma", "share_of_atoms": 0.25, "formation_energy_eV_per_atom": -0.495, "structure_is_from": "the Materials Project"}], "energy_above_that_mixture_meV_per_atom": 38}, "structure": {"cell": {"a": 4.598, "c": 10.766}, "sites": [["Ba", "2g", 0, 0.5, 0.2469], ["Ga", "1a", 0, 0, 0], ["Ga", "2g", 0, 0.5, 0.6311], ["Al", "1c", 0.5, 0.5, 0.5], ["Al", "1d", 0, 0, 0.5], ["Al", "2g", 0, 0.5, 0.8763], ["Ge", "1b", 0.5, 0.5, 0]], "relaxed_in": "r²SCAN", "before_relaxation": {"source": "a calculated one from the Alexandria database", "space_group": "P-4m2", "cell": {"a": 4.615, "c": 10.899}, "sites": [["Ba", "2g", 0, 0.5, 0.2466], ["Ga", "1a", 0, 0, 0], ["Ga", "2g", 0, 0.5, 0.6312], ["Al", "1c", 0.5, 0.5, 0.5], ["Al", "1d", 0, 0, 0.5], ["Al", "2g", 0, 0.5, 0.8759], ["Ge", "1b", 0.5, 0.5, 0]]}}, "notes_on_the_results": {"notes": ["The formation energy is relative to bcc Ba, α-Ga, fcc Al and diamond Ge.", "No moments survive from a start with parallel spins."]}, "run_times": {"relaxation_and_ground_state": ["The learned potential PET-MAD, first guess at the structure, which DFT may not use (10 atoms): 10 s on 4 vCPUs (AMD EPYC).", "r²SCAN single point, 4 runs (10 atoms): from 11 s (144 k-points, light settings) to 18 s (144 k-points, spin-polarised, light settings) on 4 vCPUs (AMD EPYC), summing to 58 s.", "r²SCAN relaxation (10 atoms, 192 k-points, 4 steps): 8 s on 16 vCPUs (AMD EPYC).", "r²SCAN single point with band energies (10 atoms, 196 k-points, bands at 121 k-points): 11 s on 16 vCPUs (AMD EPYC).", "Together these used 9.6 vCPU-minutes."]}}